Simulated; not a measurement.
{"formula": "AgSnAsSe3", "space_group": "P2_1/m", "property": "band gap", "method": {"name": "HSE06, without phonons or spin–orbit coupling, but for the values that name the coupling", "program": "dft", "known_error": "In our tests on 80 compounds of Cu or Ag, HSE06 missed the measured gap by 0.35 eV on average, and was usually too narrow."}, "notes": ["HSE06's band edges were sought on its k-mesh, at points where the ground state's bands lie at or near their edges, and where its own levels pointed to a narrower gap. So a place that symmetry doesn't fix is usually taken from those bands, and is only rough.", "The change that spin–orbit coupling makes to the gap is from HSE06 made self-consistent with it.", "Coordinates of k are in the reciprocal axes of the conventional cell."], "values": {"band_gap_eV": 0.83, "gap_type": "indirect", "valence_top_at": "near k = (0.17, 0.03, −0.17)", "conduction_bottom_at": "near k = (0.16, 0, 0.43)", "least_direct_gap_eV": 0.97, "least_direct_gap_at": "zone-boundary point k = (0, 0, 0.5)", "band_gap_with_spin_orbit_eV": 0.81, "least_direct_gap_with_spin_orbit_eV": 0.95}, "structure": {"cell": {"a": 8.227, "b": 3.892, "c": 9.232, "beta": 102.38}, "sites": [["Ag", "2e", 0.0818, 0.25, 0.0995], ["Sn", "2e", 0.219, 0.25, 0.7776], ["As", "2e", 0.6863, 0.25, 0.6064], ["Se", "2e", 0.1069, 0.25, 0.3872], ["Se", "2e", 0.5654, 0.25, 0.3422], ["Se", "2e", 0.7253, 0.25, -0.007]], "relaxed_in": "r²SCAN+rVV10", "starting_structure": "a calculated one from the Alexandria database"}, "ground_state": {"method": "r²SCAN+rVV10", "program": "dft", "energy_above_hull_meV_per_atom": 97, "band_gap_eV": 0.58, "band_gap_with_spin_orbit_eV": 0.56, "magnetic_order": "none"}, "notes_on_the_results": {"notes": ["At their nearest, the two edges' k-points lie 0.28 Å⁻¹ apart."]}, "run_times": {"this_property": ["HSE06 single point with band energies, 2 runs (12 atoms): 15 s (12 k-points, bands at 4 k-points) and 48 s (70 k-points, bands at 9 k-points) on 16 vCPUs (AMD EPYC).", "HSE06 single point (12 atoms, 70 k-points): 30 s on 16 vCPUs (AMD EPYC).", "HSE06+SOC single point with band energies (12 atoms, 12 k-points, bands at 4 k-points): 53 s on 32 vCPUs (AMD EPYC).", "Together these used 53 vCPU-minutes."]}}